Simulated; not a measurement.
{"formula": "NaAuH3", "space_group": "P-1", "property": "refractive index and optical absorption", "method": {"name": "r²SCAN+rVV10 by independent particles, moved to HSE06's gap, without excitons, local fields, phonons or spin–orbit coupling", "program": "dft", "known_error": "In our tests on 54 crystals with direct gaps over 1.2 eV, it missed the refractive index measured below the gap by 3% on average, while Abbe numbers were about a quarter too high, and absorption near the edge was often only half the measured."}, "notes": ["If p, d or f levels of Au form a band edge, spin–orbit coupling mixes them, which can shrink the spread between polarisations.", "The onsets share the error of HSE06's gap. In our tests on 150 semiconductors to which it gave 1 to 4 eV, HSE06 missed the measured gap by 0.3 eV on average, and was up to about 1 eV too narrow in ionic ones.", "Coordinates of k are in the reciprocal axes of the conventional cell.", "The remaining notes are on the crystal's structure and ground state.", "The gap in r²SCAN+rVV10 is typically 20 to 30% too narrow, by our tests.", "With spin–orbit coupling a gap in r²SCAN+rVV10 is usually too narrow, so it needn't be nearer the real one than the gap without."], "caution": "Some of these results are doubtful; see the notes after them.", "values": {"refractive_index_at_long_wavelengths": 2.25, "electronic_permittivity": 5.07, "refractive_index_at_589_nm": 2.53, "refractive_index_at_589_nm_by_polarisation": {"at 26° from b": 2.05, "at 52° from c": 2.56, "at 29° from a": 2.89}, "birefringence_at_long_wavelengths": 0.48, "birefringence_at_589_nm": 0.839, "abbe_number": null, "onset_of_direct_absorption_at_1_per_μm_eV": 2.71, "onset_above_band_gap_eV": 0.16, "onset_of_direct_absorption_at_10_per_μm_eV": 2.78, "direct_absorption_at_589_nm_per_μm": 0, "efficiency_of_an_ideal_solar_cell_0.5_μm_thick_by_direct_absorption_percent": 8.0}, "structure": {"cell": {"a": 3.547, "b": 5.293, "c": 7.266, "alpha": 74.37, "beta": 86.2, "gamma": 91.03}, "sites": [["Na", "2i", 0.2258, 0.3298, 0.2319], ["Au", "2i", 0.2734, 0.1502, 0.8156], ["H", "2i", 0.0367, 0.4443, 0.5406], ["H", "2i", 0.2584, 0.3945, 0.9136], ["H", "2i", 0.2917, 0.9311, 0.6927]], "relaxed_in": "r²SCAN+rVV10", "starting_structure": "a calculated one from the Alexandria database"}, "ground_state": {"method": "r²SCAN+rVV10", "program": "dft", "energy_above_hull_meV_per_atom": 38, "magnetic_order": "none"}, "notes_on_the_results": {"notes": ["Every transition is moved up by 0.46 eV, which makes the least direct gap 2.71 eV, as in HSE06. The band gap in HSE06 is 2.55 eV, and without phonons nothing is absorbed between the two.", "The transition across r²SCAN+rVV10's least direct gap, at a point near k = (0.48, 0.45, 0.5), is allowed: its Kane energy 2|p|²/m is 5.82 eV, as a mean over polarisations.", "Some polarisation reaches 1 per μm at 2.71 eV, and at 4.07 eV all of them do, a spread of 1.36 eV. The first polarisation lies at 32° from a and the last at 25° from b, 87° apart.", "Up to 10 eV, the mean ε₂, smoothed by 0.1 eV, has peaks of 6.0 at 3.0 eV, 6.7 at 4.0 eV and 4.1 at 7.0 eV.", "The mean index rises by 0.3830 from 656 to 486 nm, for an Abbe number of 4.0, which doesn't count, since the crystal absorbs at or near those wavelengths.", "Sunlight (AM1.5G) offers 5.6 mA/cm² above the band gap of 2.55 eV, of which a film 500 nm thick on a mirror, with no reflection at its front, absorbs 3.9 by direct transitions. With only the radiative loss of a perfect absorber with that gap, a film's efficiency would be 8.0%.", "Spin–orbit coupling, which is left out, narrows the least direct gap by 0.16 eV, and may move the onsets by as much.", "The remaining notes are on the crystal's structure and ground state.", "The crystal's strongest bonds, judged by their lengths, formed layers before its relaxation, and now form a three-dimensional network."]}, "run_times": {"this_property": ["HSE06 single point with band energies (10 atoms, 84 k-points, bands at 14 k-points): 23 s on 16 vCPUs (Intel Xeon).", "r²SCAN+rVV10 single point with independent-particle optics (10 atoms, 140 k-points, 70-point k-mesh for the optics, 61 bands, k·p interpolation between the k-points): 62 s on 4 vCPUs (Intel Xeon).", "r²SCAN+rVV10 single point with independent-particle optics (10 atoms, 140 k-points, 1 k-point for the optics, 15 empty bands): 23 s on 4 vCPUs (Intel Xeon).", "Together these used 12 vCPU-minutes."]}}